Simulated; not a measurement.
{"material": "amorphous SiO₂/largely crystalline HfO₂ with an oxide layer of 75% Ga and 25% Y", "family": "dipole layers between amorphous silica and largely crystalline hafnia", "design": {"dopant": "Ga", "codopant": "Y", "share": 25}, "added_cations_1e14_per_cm2": {"Ga": 5.44, "Y": 1.81}, "method": "Learned potentials made this structure. NEP89 quenched the two films, and PET-MAD relaxed them, and then, with every mass set to 25 u, melted the middle of the stack at 5000 K, held it at 3200 K for 4.5 ps, cooled it to 1400 K in 9 ps and then to 100 K, and relaxed it. r²SCAN at 500 eV (PAW, Γ point, dipole correction) then relaxed it for up to 12 steps, towards 0.12 eV/Å. Atoms tagged 0 stayed where the potentials put them, and those tagged 2 moved as one body. The undoped stacks' and crystalline oxides' values were calculated beforehand in the DFT code, with the same PAW files. A threshold shift is the vacuum step of a blank, which is the same stack with a layer of HfO₂, less this stack's.", "check_against_measurements": "This method missed its check: for six elements, differences between mean shifts were 0.32 V off, where 0.25 was allowed and predicting no change gives 0.44. That supports a large change's direction, and not its size. The other quantities are unchecked. No measured shift was compared for Ga. Measured with Y alone, in other stacks: −0.14 V for 0.1 nm of its oxide, and −0.22 V for 0.7 nm (Zheng et al., IEEE Transactions on Electron Devices, 2022).", "limits": "There is no silicon channel, gate metal or fixed charge, and the layer was put at the interface by hand. The potentials have no explicit long-range electrostatics. PET-MAD's energies favour large dipoles more than r²SCAN's do, so it probably exaggerates differences between layers. The slab's free faces can set its gap. The melt's height is fixed by an assumed volume for each oxide, which the added thickness mostly repeats.", "note": "This is one small glass. Its step scatters from glass to glass by 0.6 to 1.2 V, depending on the layer, so only the mean of many is a prediction. A state's shares are as the DFT code divides it among the atoms, and another division would give other shares.", "zero_of_the_shifts": "The blank only adds HfO₂ to HfO₂, which should shift nothing, yet its vacuum step lies 0.26 ± 0.05 V from that of the stack with no layer, for an unknown cause. So the zero of these shifts is unsure by about that much, and those from the blank were mostly more negative than the measured ones. This layer's mean shift is negative from the blank and positive from the stack with no layer, so the calculation doesn't show which way it moves a threshold.", "threshold_shift_of_all_cells_V": {"mean": -0.03, "standard_error": 0.063, "cells": 128, "mean_from_the_stack_with_no_layer": 0.234}, "r2SCAN": {"vacuum_step_hafnia_less_silica_eV": -0.682, "slab_gap_eV": 3.696, "highest_filled_state_shares": {"O": 0.94, "Si": 0.0, "Hf": 0.06, "Ga": 0.0, "Y": 0.0}, "lowest_empty_state_shares": {"O": 0.61, "Si": 0.05, "Hf": 0.1, "Ga": 0.19, "Y": 0.03}, "threshold_shift_V": -0.489, "largest_force_left_eV_per_angstrom": 0.057, "dopants": {"Ga": {"effective_coordination_number": 4.44, "oxygen_bond_angstrom": 1.896, "share_of_its_oxygens_on_Si": 0.32, "share_of_its_oxygens_on_Hf": 0.73}, "Y": {"effective_coordination_number": 3.9, "oxygen_bond_angstrom": 2.174, "share_of_its_oxygens_on_Si": 0.38, "share_of_its_oxygens_on_Hf": 0.5}}, "Si_O_Si_bridges": 43, "oxygens_on_one_Si": 10, "O_O_bonds": 0}, "structure_from_the_learned_potentials": {"cell_angstrom": [10.5, 10.5, 28.0], "elements": "O O O O O Si Si O O O O O O O Si O O Si O O O Si Si Si Si O O Si O O O Si O Si O O O O O O O Si O O O Si O Si O O Si Si O O Si O Si O O Si Si O O O Si O Si O O Si O Si Hf Hf Hf Hf Hf O O O O Hf O O Hf O Hf Hf Hf O O O O Hf O Hf O O O O O O O O O O O O O O O Hf Hf O Hf O Hf O O O Hf O Hf O O O O Hf O Hf O Hf Hf Hf O O O O O O O O O Hf O O O Ga O O O Y Ga Ga Ga O Y O O O Ga O O Ga", "tags": "11101111001111100001111010001011000001101101100001000001001011000110000121212121212221212211122211122221221121121221221211112211111121221221221111111111111111111111", "positions_angstrom": [[3.44, 0.872, 12.05], [2.233, 8.405, 10.474], [2.118, 4.667, 9.876], [6.349, 4.383, 5.505], [7.056, 8.917, 9.085], [2.847, 7.603, 11.738], [1.629, 4.8, 11.452], [4.268, 7.047, 11.209], [3.03, 7.819, 5.857], [0.044, 4.913, 8.235], [10.322, 0.391, 9.608], [7.983, 4.006, 11.695], [5.668, 9.948, 10.965], [5.675, 4.958, 11.176], [2.982, 1.366, 10.533], [4.617, 9.996, 6.025], [5.6, 1.878, 5.511], [1.66, 4.864, 8.291], [2.139, 3.711, 7.259], [1.777, 6.364, 11.912], [9.691, 7.237, 14.152], [6.526, 3.592, 11.11], [2.481, 9.181, 9.084], [7.954, 4.515, 5.769], [5.7, 6.504, 10.644], [3.749, 8.804, 8.206], [10.024, 2.492, 7.191], [2.183, 3.877, 5.638], [6.545, 2.944, 9.635], [4.959, 3.397, 7.584], [1.519, 2.007, 10.786], [9.396, 3.439, 11.172], [3.728, 3.622, 5.208], [8.817, 10.15, 5.905], [9.662, 0.844, 5.173], [1.021, 2.878, 5.043], [1.15, 9.013, 8.204], [6.084, 2.4, 12.144], [6.084, 6.525, 9.051], [2.187, 6.271, 7.696], [0.026, 4.527, 11.51], [1.816, 3.411, 14.154], [5.723, 0.973, 7.984], [9.772, 8.368, 9.74], [2.75, 0.21, 9.474], [6.803, 7.678, 8.056], [1.872, 5.429, 5.23], [10.202, 9.527, 8.687], [5.679, 7.827, 6.887], [3.054, 3.272, 15.258], [5.149, 3.364, 5.956], [10.038, 2.383, 5.563], [9.385, 9.998, 7.406], [8.171, 4.303, 7.384], [5.798, 0.552, 6.402], [4.132, 2.282, 9.871], [9.48, 3.697, 8.132], [8.848, 3.365, 5.023], [9.659, 1.954, 11.739], [4.233, 8.568, 6.692], [7.002, 9.052, 10.733], [9.226, 3.177, 9.599], [7.244, 10.468, 6.022], [8.555, 5.945, 5.252], [9.135, 7.288, 5.972], [2.354, 3.916, 12.644], [5.325, 2.35, 8.748], [8.223, 7.359, 7.331], [0.26, 7.228, 6.149], [1.817, 6.752, 6.185], [8.934, 8.699, 5.17], [0.243, 0.987, 11.028], [0.967, 1.411, 22.541], [5.252, 5.024, 18.841], [3.562, 3.161, 21.456], [10.485, 8.215, 18.904], [8.81, 6.661, 21.433], [1.031, 4.048, 17.634], [2.445, 4.91, 21.161], [6.385, 6.733, 19.115], [7.69, 4.912, 21.148], [2.722, 3.177, 17.52], [4.932, 3.165, 22.93], [7.374, 10.155, 22.966], [6.226, 1.409, 22.552], [6.387, 10.206, 18.988], [3.562, 6.663, 21.453], [7.786, 10.097, 17.427], [8.808, 10.161, 21.432], [2.119, 3.158, 22.977], [1.186, 1.879, 14.069], [8.936, 6.659, 19.277], [3.859, 10.212, 19.371], [6.227, 4.911, 22.55], [10.177, 3.16, 22.908], [0.971, 4.908, 22.543], [3.974, 1.427, 17.309], [6.384, 0.879, 16.703], [9.287, 1.216, 17.106], [4.972, 1.417, 20.971], [4.972, 8.411, 20.969], [7.376, 6.661, 22.964], [2.117, 6.661, 22.97], [9.263, 8.386, 17.203], [7.691, 8.41, 21.145], [10.219, 1.414, 20.951], [3.624, 3.088, 19.329], [9.46, 3.123, 19.283], [10.22, 8.415, 20.953], [3.924, 4.788, 17.331], [6.207, 3.211, 18.879], [6.228, 8.408, 22.548], [9.906, 1.086, 15.21], [7.375, 3.162, 22.966], [0.971, 8.412, 22.541], [3.932, 6.76, 19.321], [3.56, 10.164, 21.452], [4.931, 10.164, 22.924], [1.002, 6.597, 18.897], [2.116, 10.162, 22.974], [4.867, 1.235, 15.482], [5.696, 2.995, 14.847], [5.351, 1.459, 18.892], [6.81, 7.492, 11.307], [10.178, 6.662, 22.907], [4.931, 6.662, 22.929], [1.151, 7.436, 15.851], [5.044, 8.397, 18.803], [9.415, 5.649, 16.874], [2.888, 8.331, 15.292], [6.586, 8.41, 17.196], [10.269, 5.01, 18.734], [8.808, 3.162, 21.433], [10.322, 1.302, 18.824], [2.444, 1.413, 21.158], [10.219, 4.909, 20.955], [1.513, 1.449, 17.66], [2.446, 8.415, 21.16], [4.97, 4.916, 20.97], [9.022, 10.202, 19.221], [10.175, 10.167, 22.906], [7.69, 1.41, 21.155], [8.235, 9.592, 11.603], [7.708, 6.76, 17.577], [8.691, 2.274, 14.291], [6.034, 0.532, 13.892], [2.673, 8.529, 13.068], [7.008, 2.184, 13.832], [6.425, 5.391, 16.932], [4.071, 6.891, 14.966], [3.543, 8.961, 17.145], [9.9, 8.348, 11.851], [10.014, 8.602, 15.377], [0.012, 5.964, 15.367], [5.288, 0.6, 12.24], [8.705, 10.0, 15.296], [4.868, 4.988, 15.464], [0.666, 10.307, 12.087], [1.065, 9.86, 18.806], [0.782, 9.94, 14.86], [2.634, 10.41, 17.986], [3.427, 10.443, 14.746], [0.712, 4.462, 14.655], [2.019, 0.128, 13.475]]}, "structure_after_r2SCAN": {"cell_angstrom": [10.5, 10.5, 28.0], "elements": "O O O O O Si Si O O O O O O O Si O O Si O O O Si Si Si Si O O Si O O O Si O Si O O O O O O O Si O O O Si O Si O O Si Si O O Si O Si O O Si Si O O O Si O Si O O Si O Si Hf Hf Hf Hf Hf O O O O Hf O O Hf O Hf Hf Hf O O O O Hf O Hf O O O O O O O O O O O O O O O Hf Hf O Hf O Hf O O O Hf O Hf O O O O Hf O Hf O Hf Hf Hf O O O O O O O O O Hf O O O Ga O O O Y Ga Ga Ga O Y O O O Ga O O Ga", "tags": "11101111001111100001111010001011000001101101100001000001001011000110000121212121212221212211122211122221221121121221221211112211111121221221221111111111111111111111", "positions_angstrom": [[3.479, 0.917, 11.961], [2.251, 8.449, 10.431], [2.169, 4.691, 9.836], [6.349, 4.383, 5.505], [7.034, 8.931, 9.057], [2.886, 7.642, 11.668], [1.687, 4.853, 11.393], [4.291, 7.054, 11.141], [3.03, 7.819, 5.857], [0.044, 4.913, 8.235], [10.32, 0.399, 9.584], [8.035, 4.068, 11.647], [5.616, 9.917, 10.923], [5.72, 4.973, 11.17], [3.002, 1.412, 10.462], [4.617, 9.996, 6.025], [5.6, 1.878, 5.511], [1.66, 4.864, 8.291], [2.139, 3.711, 7.259], [1.826, 6.406, 11.87], [9.824, 7.338, 13.927], [6.59, 3.621, 11.041], [2.484, 9.227, 9.054], [7.954, 4.515, 5.769], [5.73, 6.511, 10.623], [3.749, 8.804, 8.206], [10.024, 2.492, 7.191], [2.183, 3.877, 5.638], [6.601, 3.004, 9.554], [4.959, 3.397, 7.584], [1.534, 2.043, 10.7], [9.449, 3.47, 11.16], [3.728, 3.622, 5.208], [8.817, 10.15, 5.905], [9.662, 0.844, 5.173], [1.021, 2.878, 5.043], [1.15, 9.013, 8.204], [6.188, 2.377, 12.009], [6.127, 6.507, 9.038], [2.187, 6.271, 7.696], [0.092, 4.546, 11.481], [1.965, 3.458, 13.971], [5.723, 0.973, 7.984], [9.75, 8.357, 9.702], [2.761, 0.266, 9.39], [6.803, 7.678, 8.056], [1.872, 5.429, 5.23], [10.202, 9.527, 8.687], [5.679, 7.827, 6.887], [3.22, 3.296, 15.026], [5.149, 3.364, 5.956], [10.038, 2.383, 5.563], [9.385, 9.998, 7.406], [8.171, 4.303, 7.384], [5.798, 0.552, 6.402], [4.175, 2.322, 9.847], [9.48, 3.697, 8.132], [8.848, 3.365, 5.023], [9.694, 1.975, 11.711], [4.233, 8.568, 6.692], [6.979, 9.074, 10.7], [9.259, 3.171, 9.596], [7.244, 10.468, 6.022], [8.555, 5.945, 5.252], [9.135, 7.288, 5.972], [2.509, 3.948, 12.476], [5.362, 2.366, 8.733], [8.223, 7.359, 7.331], [0.26, 7.228, 6.149], [1.817, 6.752, 6.185], [8.934, 8.699, 5.17], [0.273, 1.02, 10.98], [1.132, 1.567, 22.229], [5.403, 5.157, 18.527], [3.727, 3.317, 21.144], [10.645, 8.367, 18.612], [8.975, 6.817, 21.121], [1.198, 4.221, 17.36], [2.611, 5.066, 20.849], [6.547, 6.86, 18.803], [7.856, 5.068, 20.836], [2.873, 3.335, 17.237], [5.098, 3.321, 22.618], [7.54, 10.312, 22.654], [6.392, 1.566, 22.24], [6.56, 10.343, 18.73], [3.728, 6.819, 21.141], [7.91, 10.244, 17.174], [8.973, 10.317, 21.12], [2.284, 3.315, 22.665], [1.31, 1.95, 13.862], [9.094, 6.82, 18.968], [4.014, 10.368, 19.07], [6.392, 5.067, 22.238], [10.342, 3.317, 22.596], [1.137, 5.065, 22.231], [4.089, 1.552, 17.072], [6.504, 1.045, 16.482], [9.382, 1.338, 16.844], [5.137, 1.573, 20.659], [5.138, 8.567, 20.657], [7.541, 6.817, 22.652], [2.283, 6.818, 22.658], [9.4, 8.534, 16.916], [7.857, 8.566, 20.833], [10.384, 1.57, 20.639], [3.793, 3.271, 19.026], [9.612, 3.276, 18.974], [10.385, 8.571, 20.641], [4.105, 4.909, 16.989], [6.369, 3.36, 18.569], [6.394, 8.565, 22.236], [10.063, 1.207, 14.99], [7.54, 3.318, 22.654], [1.136, 8.568, 22.229], [4.09, 6.9, 18.998], [3.726, 10.32, 21.14], [5.096, 10.32, 22.612], [1.152, 6.754, 18.601], [2.282, 10.318, 22.662], [4.969, 1.373, 15.26], [5.83, 3.092, 14.597], [5.525, 1.604, 18.601], [6.828, 7.512, 11.288], [10.343, 6.818, 22.595], [5.096, 6.819, 22.617], [1.293, 7.497, 15.617], [5.191, 8.532, 18.51], [9.538, 5.762, 16.588], [3.027, 8.414, 15.104], [6.728, 8.564, 16.895], [10.415, 5.166, 18.447], [8.974, 3.318, 21.121], [10.465, 1.457, 18.521], [2.609, 1.57, 20.846], [10.385, 5.066, 20.643], [1.622, 1.611, 17.311], [2.612, 8.571, 20.848], [5.135, 5.072, 20.658], [9.188, 10.343, 18.929], [10.34, 10.323, 22.594], [7.856, 1.567, 20.843], [8.209, 9.667, 11.527], [7.849, 6.911, 17.274], [8.825, 2.44, 14.156], [6.188, 0.562, 13.767], [2.744, 8.622, 12.949], [7.163, 2.201, 13.687], [6.588, 5.545, 16.601], [4.207, 7.003, 14.678], [3.717, 9.081, 16.909], [9.878, 8.419, 11.818], [10.185, 8.711, 15.159], [0.17, 6.048, 15.126], [5.331, 0.628, 12.168], [8.889, 10.123, 14.955], [5.073, 5.12, 15.14], [0.7, 10.344, 12.03], [1.221, 10.016, 18.483], [0.995, 10.024, 14.775], [2.784, 10.574, 17.683], [3.591, 10.528, 14.552], [0.876, 4.531, 14.448], [2.138, 0.175, 13.34]]}, "run_times": ["melt and quench of 2 cells with the learned potential PET-MAD, 64 runs (164 atoms): 2,656 to 9,174 s each on 4 vCPUs (AMD EPYC, Intel Xeon).", "r²SCAN relaxation, 128 runs (164 atoms): 116 to 869 s each on 16 vCPUs (AMD EPYC, Intel Xeon).", "HSE06 single point, 4 runs (164 atoms): 796 to 1,583 s each on 16 vCPUs (Intel Xeon)."]}